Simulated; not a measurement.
{"formula": "Cu3SbSe3", "space_group": "Pnma", "property": "relaxed structure and ground state", "method": {"name": "rev-vdW-DF2", "program": "VASP 6.6.1", "in_general": "The crystal is relaxed with density functional theory in VASP, a plane-wave PAW code, using rev-vdW-DF2, a nonlocal van der Waals functional, with spin. DFT starts from a learned potential's guess (PET-MAD or PET-OMat) where that lies near the starting structure, and from the starting structure too where the guess goes far. A few collinear magnetic orders are tried wherever a moment survives, and the relaxation keeps the starting symmetry unless such an order lowers it. All this is at 0 K, for perfectly ordered crystals, without zero-point energy, spin–orbit coupling or a Hubbard U. VASP gives the energies, forces and stresses, and our own optimiser moves the atoms and the cell, with the stress corrected for the finite cutoff."}, "values": {"volume_Å3_per_atom": 20.64, "density_g_per_cm3": 6.31, "formation_energy_eV_per_atom": -0.123, "band_gap_eV": 0.48, "least_direct_gap_eV": 0.63, "magnetic_order": "none"}, "structure": {"cell": {"a": 7.935, "b": 10.459, "c": 6.963}, "sites": [["Cu", "4c", 0.1613, 0.25, 0.0718], ["Cu", "8d", 0.0974, 0.0458, 0.275], ["Sb", "4c", 0.2417, 0.25, 0.5915], ["Se", "4c", -0.0212, 0.25, 0.3632], ["Se", "8d", 0.1518, 0.0671, 0.8436]], "relaxed_in": "rev-vdW-DF2", "starting_structure": "a measured one from the Crystallography Open Database", "before_relaxation": {"space_group": "Pnma", "cell": {"a": 7.986, "b": 10.614, "c": 6.837}, "sites": [["Cu", "4c", 0.1912, 0.25, 0.0691], ["Cu", "8d", 0.0913, 0.0427, 0.2554], ["Sb", "4c", 0.2511, 0.25, 0.6115], ["Se", "4c", 0.006, 0.25, 0.3643], ["Se", "8d", 0.1611, 0.0658, 0.8447]]}}, "measured": ["Measured at an unlisted temperature: a = 7.986 Å, b = 10.614 Å and c = 6.837 Å (Pfitzner, Zeitschrift für anorganische und allgemeine Chemie 621, 685, 1995; COD 1536567). The relaxed volume is 0.3% smaller. In the measured cell, the relaxed fractional coordinates put every atom within 0.24 Å of its measured place. One Sb atom's nearest Cu in the measured crystal lies at 3.16 Å, and in the relaxed one those two lie 3.40 Å apart. Either the calculation or the measurement may be at fault, since published coordinates are often much less sure than the cell."], "notes_on_the_results": {"notes": ["Relaxed Cu₃SbSe₃: space group Pnma, 28 atoms in the primitive cell, 20.64 Å³ per atom, 6.31 g/cm³", "Neighbours: Cu1 has 4 Se (3 at 2.49 and 1 at 2.56 Å) and 2 Cu at 2.61 Å [CuSe₄ tetrahedron, angles 98 to 120°]. Cu2 has 4 Se (3 at 2.36 to 2.45 and 1 at 3.04 Å), 1 Cu at 2.61 Å and 1 Sb at 3.28 Å [CuSe₄, with angles of 79 to 136°]. Sb has 3 Se (1 at 2.62 and 2 at 2.69 Å) and 2 Cu at 3.28 Å [SbSe₃, with angles of 91 and 101°]. Se1 has 4 Cu (2 at 2.41, 1 at 2.49 and 1 at 2.56 Å) and 1 Sb at 2.62 Å. Se2 has 4 Cu (3 at 2.36 to 2.49 and 1 at 3.04 Å) and 1 Sb at 2.69 Å.", "DFT ends in this structure both from the starting structure and from a learned potential's guess.", "Formation energy: −0.123 eV per atom, from fcc Cu (space group Fm-3m), rhombohedral Sb (space group R-3m) and trigonal Se (space group P3_121).", "Magnetism: no moments survive from a start with parallel spins.", "Band gap (rev-vdW-DF2): 0.48 eV, indirect, from Γ to a point near k = (0, 0.25, 0.27). At their nearest, the two edges' k-points lie 0.28 Å⁻¹ apart. The least direct gap is 0.63 eV, at a point near k = (0.07, 0, 0.08). Here k is in the reciprocal axes of the conventional cell."]}, "run_times": {"this_calculation": ["The learned potential PET-MAD, first guess at the structure, which DFT may not use (28 atoms): 16 s on 4 vCPUs (AMD EPYC).", "VASP, rev-vdW-DF2 single point, 6 runs (28 atoms): from 2.5 min (12 k-points, spin-polarised, light settings) to 9.1 min (64 k-points) on 32 vCPUs, summing to 29 min.", "The learned potential PET-OMat, finite-difference Hessian to precondition DFT's relaxation, 3 runs (28 atoms): 10 to 12 s each on 4 vCPUs (Intel Xeon), summing to 34 s.", "VASP, rev-vdW-DF2 relaxation, 3 runs (28 atoms): from 13 min (12 k-points, 6 steps) to 36 min (24 k-points, 6 steps) on 32 vCPUs, summing to 80 min.", "VASP, rev-vdW-DF2 single point with band energies (28 atoms, 36 k-points, bands at 109 k-points): 17 min on 32 vCPUs (Intel Xeon).", "Together these used 67 vCPU-hours."]}}